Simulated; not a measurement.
{"material": "Hf₂Pd on AlN(000-1)", "family": "contacts to nitride semiconductors", "design": {"semiconductor": "AlN", "face": "(000-1)", "contact": "Hf2Pd"}, "name": "Hf₂Pd on AlN(000-1)", "semiconductor": "AlN", "semiconductor_face": "(000-1)", "contact": "Hf2Pd", "contact_structure": "relaxed from COD 1522586", "contact_space_group": "I4/mmm", "spin": "none, so any magnetic order is left out", "terminating_element": null, "segregated_element": null, "method": "Periodic cells of alternating semiconductor and contact, each with two interfaces and its own orientation of the contact, which takes the strain. The learned potential PET-MAD chose each cell's endings and arrangement. Our DFT code then relaxed all but the semiconductor's middle in r²SCAN (PAW, 480 eV). A barrier joins r²SCAN's Fermi level to the bulk's HSE06 band edges through the electrostatic potential in that middle, with spin–orbit coupling in the valence edge. It is the named face's, and the interface energy is the mean of that face's and the opposite one's. The interface energy is against the bulk semiconductor and the strained contact, whose strain energy is the learned potential's, at the chemical potentials given, which are in the middle of any range that is left free, and against the pure element for any added atoms. That with no reservoir has each cell at the potentials that favour it least, of those that the two crystals allow. A relaxation has settled once its forces are under 0.12 eV/Å and the next step promises under 0.03 eV, or once they are under 0.35 eV/Å and two steps have gained under 0.03 eV.", "check_against_measurements": {"summary": "This method failed its comparison with measurements on such contacts. Against published electron barriers of 13 contacts on GaN and AlN, it was 1.16 eV off (root mean square), though studies of n-type and p-type layers differ by more than that among themselves. Within one study, the difference between two contacts was 1.00 eV off, which is worse than the 0.42 eV of predicting none. AlGaN₂, BN, most compounds and interface energies are unchecked. That comparison came before the search was made to favour stoichiometric faces, and a rerun of most of its cases was still worse than predicting none. The calculated gaps of GaN and AlN are 3.15 and 5.61 eV, against a measured 3.43 (Liu et al., MRS Proceedings) and 6.02 (Physical Review B 82, 075208, 2010). So these values are this method's, and aren't known to be a real contact's.", "properties": {}}, "notes": ["with one cell, the barrier is that of the arrangement found, and another search could give a different one", "on this polar face the barrier is rough, as the potential's slope in the semiconductor's middle is followed in a straight line to the face", "every interface is clean and at 0 K; the search lets the outer 3 to 4 Å of each crystal mix, which for a reactive metal can take up most or all of the contact, as that may be only 11 Å thick", "the search is short and can miss the lowest arrangement, and the barriers have no image lowering or band bending", "the k-mesh is shifted to leave out the zone's centre, so states at a band's very edge aren't sampled; a negative barrier means that the Fermi level lies in the band, and its size is rough", "VASP supplied the band edges' small steps from the k-mesh to the true extrema, and the spin–orbit shift", "in choosing the cells, any more or less N than a stoichiometric face has was priced at whichever end of the semiconductor's range of chemical potentials favours it least", "the search could add or remove outer atoms, so the element that meets the contact needn't be the one that usually ends this face"], "electron_barrier_eV": 1.88, "hole_barrier_eV": 3.73, "hse06_band_gap_eV": 5.61, "interface_energy_J_per_m2": 1.86, "interface_energy_with_no_reservoir_J_per_m2": 1.96, "values_are": "means over the cells", "cells_without_a_result": 0, "barrier_standard_error_eV": 0.27, "barrier_standard_error_is": "from the 0.27 eV by which such a contact's cells usually scatter", "chemical_potentials_against_the_elements_eV": {"Al": -1.63, "N": -1.63, "Hf": -0.39, "Pd": -0.78}, "cells": [{"contact_face": "(101)", "contact_strains_percent": [-4.8, -5.0], "area_angstrom2": 66.8, "formula": "Al72Hf30N72Pd16", "electron_barrier_eV": 1.88, "hole_barrier_eV": 3.73, "interface_energy_J_per_m2": 1.86, "rough_electron_barrier_at_the_opposite_face_eV": 2.81, "k_mesh": [4, 4, 1], "largest_force_eV_per_angstrom": 0.051, "relaxation_settled": true, "thickest_mixed_layer_angstrom": 0.0, "contact_atoms": 46, "contact_atoms_over_3.6_angstrom_from_the_semiconductors": 32, "structure_from_the_learned_potential": {"lattice_angstrom": [[6.212, 0.0, 0.0], [0.0, 10.759, 0.0], [-1.574, 2.917, 35.75]], "species": ["Hf", "Hf", "Hf", "Hf", "Hf", "Hf", "Hf", "Hf", "Pd", "Pd", "Pd", "Pd", "Al", "Al", "Al", "Al", "Al", "Al", "Al", "Al", "N", "N", "N", "N", "N", "N", "N", "N", "Al", "Al", "Al", "Al", "Al", "Al", "Al", "Al", "N", "N", "N", "N", "N", "N", "N", "N", "Al", "Al", "Al", "Al", "Al", "Al", "Al", "Al", "N", "N", "N", "N", "N", "N", "N", "N", "Al", "Al", "Al", "Al", "Al", "Al", "Al", "Al", "N", "N", "N", "N", "N", "N", "N", "N", "Al", "Al", "Al", "Al", "Al", "Al", "Al", "Al", "N", "N", "N", "N", "N", "N", "N", "N", "Al", "Al", "Al", "Al", "Al", "Al", "Al", "Al", "N", "N", "N", "N", "N", "N", "N", "N", "Al", "Al", "Al", "Al", "Al", "Al", "Al", "Al", "N", "N", "N", "N", "N", "N", "N", "N", "Al", "Al", "Al", "Al", "Al", "Al", "Al", "Al", "N", "N", "N", "N", "N", "N", "N", "N", "Al", "Al", "Al", "Al", "Al", "Al", "Al", "Al", "N", "N", "N", "N", "N", "N", "N", "N", "Hf", "Hf", "Hf", "Hf", "Hf", "Hf", "Pd", "Pd", "Pd", "Pd", "Hf", "Hf", "Hf", "Hf", "Hf", "Hf", "Hf", "Hf", "Pd", "Pd", "Pd", "Pd", "Hf", "Hf", "Hf", "Hf", "Hf", "Hf", "Hf", "Hf", "Pd", "Pd", "Pd", "Pd"], "cartesian_positions_angstrom": [[6.23, 10.097, -14.497], [3.124, 10.097, -14.497], [1.57, 4.731, -14.455], [4.676, 4.731, -14.455], [4.676, 1.465, -13.025], [1.57, 1.465, -13.025], [3.123, 7.004, -13.186], [6.229, 7.004, -13.186], [1.569, 9.247, -12.45], [4.675, 9.246, -12.45], [6.232, 3.844, -12.338], [3.126, 3.844, -12.338], [6.216, 10.682, -10.439], [3.11, 10.682, -10.439], [1.552, 2.763, -10.235], [4.658, 2.763, -10.235], [4.663, 8.043, -10.223], [1.557, 8.043, -10.223], [3.105, 5.365, -10.224], [6.211, 5.365, -10.224], [1.557, 0.904, -9.839], [4.663, 0.904, -9.839], [4.658, 6.255, -9.641], [1.552, 6.255, -9.64], [6.216, 8.954, -9.635], [3.11, 8.954, -9.635], [3.105, 3.59, -9.58], [6.211, 3.59, -9.58], [1.554, 0.894, -7.824], [4.66, 0.894, -7.824], [3.108, 8.969, -7.736], [6.213, 8.969, -7.736], [4.659, 6.276, -7.714], [1.553, 6.277, -7.714], [6.212, 3.585, -7.683], [3.106, 3.585, -7.683], [0.001, 0.017, -7.225], [3.107, 0.017, -7.225], [4.659, 2.666, -7.178], [1.553, 2.666, -7.178], [4.66, 8.071, -7.166], [1.554, 8.071, -7.166], [3.106, 5.383, -7.15], [6.212, 5.383, -7.15], [0.001, 5.382, -5.244], [1.554, 8.075, -5.257], [0.001, 0.007, -5.287], [1.554, 2.675, -5.261], [3.106, 5.382, -5.244], [4.66, 8.074, -5.258], [3.107, 10.767, -5.287], [4.66, 2.674, -5.261], [4.659, 6.279, -4.68], [6.212, 8.975, -4.694], [4.659, 0.888, -4.692], [6.212, 3.58, -4.693], [1.553, 6.28, -4.68], [3.107, 8.975, -4.694], [1.553, 0.889, -4.692], [3.106, 3.58, -4.693], [4.659, 6.276, -2.781], [6.212, 8.966, -2.781], [4.659, 0.897, -2.781], [6.212, 3.586, -2.781], [1.553, 6.276, -2.781], [3.106, 8.966, -2.781], [1.553, 0.897, -2.781], [3.106, 3.586, -2.781], [0.0, 5.38, -2.193], [1.553, 8.069, -2.193], [0.0, 0.0, -2.193], [1.553, 2.69, -2.193], [3.106, 5.38, -2.193], [4.659, 8.069, -2.193], [3.106, 10.759, -2.193], [4.659, 2.69, -2.193], [0.0, 5.38, -0.294], [1.553, 8.069, -0.294], [0.0, 0.0, -0.294], [1.553, 2.69, -0.294], [3.106, 5.38, -0.294], [4.659, 8.069, -0.294], [3.106, 10.759, -0.294], [4.659, 2.69, -0.294], [4.659, 6.276, 0.294], [6.212, 8.966, 0.294], [4.659, 0.897, 0.294], [6.212, 3.586, 0.294], [1.553, 6.276, 0.294], [3.106, 8.966, 0.294], [1.553, 0.897, 0.294], [3.106, 3.586, 0.294], [4.659, 6.276, 2.193], [6.212, 8.966, 2.193], [4.659, 0.897, 2.193], [6.212, 3.586, 2.193], [1.553, 6.276, 2.193], [3.106, 8.966, 2.193], [1.553, 0.897, 2.193], [3.106, 3.586, 2.193], [0.0, 5.38, 2.781], [1.553, 8.069, 2.781], [0.0, 0.0, 2.781], [1.553, 2.69, 2.781], [3.106, 5.38, 2.781], [4.659, 8.069, 2.781], [3.106, 10.759, 2.781], [4.659, 2.69, 2.781], [0.001, 5.384, 4.676], [1.554, 8.06, 4.676], [0.001, -0.006, 4.655], [1.554, 2.701, 4.663], [3.107, 5.384, 4.676], [4.66, 8.06, 4.676], [3.107, 10.753, 4.655], [4.66, 2.701, 4.663], [4.659, 6.269, 5.322], [6.212, 8.959, 5.289], [4.659, 0.898, 5.248], [6.212, 3.596, 5.287], [1.553, 6.268, 5.323], [3.106, 8.959, 5.289], [1.553, 0.898, 5.248], [3.106, 3.596, 5.287], [4.658, 0.916, 7.1], [1.552, 0.916, 7.1], [3.105, 8.954, 7.164], [6.211, 8.954, 7.164], [6.211, 3.604, 7.166], [3.105, 3.604, 7.166], [4.658, 6.25, 7.22], [1.552, 6.25, 7.221], [3.106, 0.021, 7.723], [6.212, 0.021, 7.723], [1.552, 2.686, 7.744], [4.658, 2.686, 7.744], [1.553, 8.06, 7.809], [4.659, 8.06, 7.81], [6.212, 5.368, 7.894], [3.106, 5.368, 7.894], [0.001, 0.08, 9.554], [3.107, 0.08, 9.554], [1.552, 2.733, 9.597], [4.658, 2.733, 9.597], [1.554, 8.035, 9.665], [4.66, 8.035, 9.665], [3.107, 5.305, 9.824], [0.001, 5.305, 9.825], [-0.001, 9.074, 10.261], [3.105, 9.074, 10.261], [3.105, 3.465, 10.314], [-0.001, 3.464, 10.314], [4.658, 6.273, 10.44], [1.552, 6.273, 10.44], [4.659, 0.926, 10.327], [1.553, 0.926, 10.327], [4.658, 9.899, 11.859], [1.552, 9.899, 11.859], [6.207, 1.953, 12.115], [3.101, 1.953, 12.115], [4.665, 6.598, 12.586], [1.559, 6.598, 12.586], [-0.001, 8.63, 13.813], [3.105, 8.63, 13.813], [4.655, 3.684, 13.677], [1.549, 3.684, 13.677], [0.0, 5.633, 14.951], [1.549, 0.387, 14.481], [3.106, 5.633, 14.951], [4.654, 0.387, 14.481], [-0.003, 2.58, 15.74], [1.552, 7.945, 16.052], [3.103, 2.58, 15.74], [4.658, 7.946, 16.052], [-0.003, 10.181, 16.624], [1.549, 4.561, 16.999], [3.102, 10.181, 16.624], [4.655, 4.56, 16.999], [-0.003, 6.578, 18.283], [1.548, 1.268, 18.035], [3.103, 6.578, 18.283], [4.654, 1.268, 18.035], [-0.003, 3.603, 19.127], [1.55, 9.039, 19.034], [3.103, 3.603, 19.127], [4.656, 9.039, 19.034], [-0.006, 0.142, 20.393], [1.548, 5.411, 20.64], [3.1, 0.142, 20.393], [4.654, 5.411, 20.64]]}, "structure_relaxed_in_r2scan": {"lattice_angstrom": [[6.212, 0.0, 0.0], [0.0, 10.759, 0.0], [-1.566, 2.855, 35.772]], "species": ["Hf", "Hf", "Hf", "Hf", "Hf", "Hf", "Hf", "Hf", "Pd", "Pd", "Pd", "Pd", "Al", "Al", "Al", "Al", "Al", "Al", "Al", "Al", "N", "N", "N", "N", "N", "N", "N", "N", "Al", "Al", "Al", "Al", "Al", "Al", "Al", "Al", "N", "N", "N", "N", "N", "N", "N", "N", "Al", "Al", "Al", "Al", "Al", "Al", "Al", "Al", "N", "N", "N", "N", "N", "N", "N", "N", "Al", "Al", "Al", "Al", "Al", "Al", "Al", "Al", "N", "N", "N", "N", "N", "N", "N", "N", "Al", "Al", "Al", "Al", "Al", "Al", "Al", "Al", "N", "N", "N", "N", "N", "N", "N", "N", "Al", "Al", "Al", "Al", "Al", "Al", "Al", "Al", "N", "N", "N", "N", "N", "N", "N", "N", "Al", "Al", "Al", "Al", "Al", "Al", "Al", "Al", "N", "N", "N", "N", "N", "N", "N", "N", "Al", "Al", "Al", "Al", "Al", "Al", "Al", "Al", "N", "N", "N", "N", "N", "N", "N", "N", "Al", "Al", "Al", "Al", "Al", "Al", "Al", "Al", "N", "N", "N", "N", "N", "N", "N", "N", "Hf", "Hf", "Hf", "Hf", "Hf", "Hf", "Pd", "Pd", "Pd", "Pd", "Hf", "Hf", "Hf", "Hf", "Hf", "Hf", "Hf", "Hf", "Pd", "Pd", "Pd", "Pd", "Hf", "Hf", "Hf", "Hf", "Hf", "Hf", "Hf", "Hf", "Pd", "Pd", "Pd", "Pd"], "cartesian_positions_angstrom": [[6.224, 10.07, -14.579], [3.118, 10.07, -14.579], [1.564, 4.713, -14.53], [4.67, 4.713, -14.53], [4.67, 1.406, -13.086], [1.564, 1.406, -13.086], [3.118, 6.932, -13.26], [6.224, 6.932, -13.26], [1.565, 9.198, -12.527], [4.671, 9.198, -12.527], [6.222, 3.848, -12.417], [3.116, 3.848, -12.417], [6.212, 10.686, -10.408], [3.106, 10.686, -10.408], [1.552, 2.724, -10.288], [4.658, 2.724, -10.288], [4.66, 8.07, -10.259], [1.554, 8.07, -10.259], [3.106, 5.351, -10.278], [6.211, 5.351, -10.278], [1.554, 0.885, -9.779], [4.659, 0.885, -9.779], [4.658, 6.262, -9.678], [1.553, 6.262, -9.678], [6.213, 8.953, -9.623], [3.107, 8.953, -9.623], [3.104, 3.581, -9.608], [6.21, 3.581, -9.608], [1.553, 0.893, -7.828], [4.659, 0.893, -7.828], [3.106, 8.969, -7.749], [6.212, 8.969, -7.749], [4.659, 6.277, -7.762], [1.553, 6.278, -7.762], [6.212, 3.584, -7.73], [3.106, 3.584, -7.73], [0.0, 0.014, -7.197], [3.106, 0.014, -7.197], [4.659, 2.673, -7.172], [1.553, 2.673, -7.172], [4.659, 8.066, -7.159], [1.553, 8.066, -7.159], [3.106, 5.383, -7.162], [6.212, 5.383, -7.162], [0.0, 5.383, -5.266], [1.553, 8.07, -5.268], [0.0, 0.008, -5.288], [1.553, 2.68, -5.274], [3.106, 5.383, -5.266], [4.659, 8.07, -5.268], [3.106, 10.767, -5.288], [4.659, 2.68, -5.274], [4.659, 6.278, -4.672], [6.212, 8.973, -4.681], [4.659, 0.894, -4.679], [6.212, 3.585, -4.682], [1.553, 6.278, -4.672], [3.106, 8.973, -4.681], [1.553, 0.894, -4.679], [3.106, 3.585, -4.682], [4.659, 6.276, -2.781], [6.212, 8.966, -2.781], [4.659, 0.897, -2.781], [6.212, 3.586, -2.781], [1.553, 6.276, -2.781], [3.106, 8.966, -2.781], [1.553, 0.897, -2.781], [3.106, 3.586, -2.781], [0.0, 5.38, -2.193], [1.553, 8.069, -2.193], [0.0, 0.0, -2.193], [1.553, 2.69, -2.193], [3.106, 5.38, -2.193], [4.659, 8.069, -2.193], [3.106, 10.759, -2.193], [4.659, 2.69, -2.193], [0.0, 5.38, -0.294], [1.553, 8.069, -0.294], [0.0, 0.0, -0.294], [1.553, 2.69, -0.294], [3.106, 5.38, -0.294], [4.659, 8.069, -0.294], [3.106, 10.759, -0.294], [4.659, 2.69, -0.294], [4.659, 6.276, 0.294], [6.212, 8.966, 0.294], [4.659, 0.897, 0.294], [6.212, 3.586, 0.294], [1.553, 6.276, 0.294], [3.106, 8.966, 0.294], [1.553, 0.897, 0.294], [3.106, 3.586, 0.294], [4.659, 6.276, 2.193], [6.212, 8.966, 2.193], [4.659, 0.897, 2.193], [6.212, 3.586, 2.193], [1.553, 6.276, 2.193], [3.106, 8.966, 2.193], [1.553, 0.897, 2.193], [3.106, 3.586, 2.193], [0.0, 5.38, 2.781], [1.553, 8.069, 2.781], [0.0, 0.0, 2.781], [1.553, 2.69, 2.781], [3.106, 5.38, 2.781], [4.659, 8.069, 2.781], [3.106, 10.759, 2.781], [4.659, 2.69, 2.781], [-0.0, 5.385, 4.686], [1.553, 8.062, 4.688], [-0.0, -0.004, 4.665], [1.553, 2.705, 4.675], [3.106, 5.385, 4.686], [4.659, 8.062, 4.688], [3.106, 10.756, 4.665], [4.659, 2.705, 4.675], [4.659, 6.272, 5.305], [6.212, 8.965, 5.278], [4.659, 0.903, 5.235], [6.212, 3.599, 5.278], [1.553, 6.272, 5.305], [3.106, 8.965, 5.278], [1.553, 0.902, 5.235], [3.106, 3.599, 5.278], [4.659, 0.921, 7.106], [1.553, 0.921, 7.106], [3.106, 8.959, 7.176], [6.212, 8.959, 7.176], [6.212, 3.608, 7.183], [3.106, 3.608, 7.183], [4.659, 6.254, 7.224], [1.553, 6.254, 7.224], [3.106, 0.028, 7.702], [6.212, 0.028, 7.702], [1.553, 2.688, 7.72], [4.659, 2.688, 7.72], [1.553, 8.062, 7.774], [4.659, 8.062, 7.774], [6.212, 5.376, 7.861], [3.106, 5.376, 7.861], [-0.0, 0.074, 9.557], [3.106, 0.074, 9.557], [1.553, 2.735, 9.603], [4.659, 2.735, 9.603], [1.553, 8.04, 9.657], [4.659, 8.04, 9.657], [3.106, 5.311, 9.836], [-0.0, 5.311, 9.836], [0.0, 9.063, 10.187], [3.106, 9.063, 10.187], [3.106, 3.477, 10.26], [-0.0, 3.477, 10.26], [4.659, 6.287, 10.404], [1.553, 6.287, 10.404], [4.659, 0.929, 10.283], [1.553, 0.929, 10.283], [4.659, 9.915, 11.837], [1.553, 9.915, 11.837], [6.211, 1.871, 12.099], [3.105, 1.871, 12.099], [4.658, 6.581, 12.576], [1.552, 6.581, 12.576], [-0.001, 8.568, 13.777], [3.105, 8.568, 13.777], [4.658, 3.66, 13.617], [1.552, 3.66, 13.617], [-0.001, 5.615, 14.954], [1.552, 0.374, 14.45], [3.105, 5.615, 14.954], [4.658, 0.374, 14.45], [-0.001, 2.537, 15.617], [1.552, 7.905, 16.01], [3.105, 2.537, 15.616], [4.658, 7.905, 16.01], [-0.001, 10.101, 16.614], [1.552, 4.505, 16.957], [3.105, 10.101, 16.614], [4.658, 4.505, 16.957], [-0.001, 6.535, 18.227], [1.552, 1.238, 17.958], [3.105, 6.535, 18.227], [4.657, 1.238, 17.958], [-0.001, 3.537, 19.075], [1.552, 8.946, 19.006], [3.104, 3.537, 19.075], [4.658, 8.946, 19.006], [-0.002, 0.12, 20.291], [1.551, 5.342, 20.624], [3.104, 0.12, 20.291], [4.657, 5.342, 20.624]]}}], "notes_on_the_results": {"notes": ["the search could add or remove atoms at the chemical potentials given, as if from a reservoir, and the interface energy includes what that gained; had the two crystals been their only source, with pure elements left over, the same cells would give 1.96 J/m², or less if those elements reacted in turn"]}, "run_times": ["structure search with the learned potential PET-MAD (190 atoms): 786 s on 16 vCPUs (Intel Xeon).", "r²SCAN relaxation in our DFT code (190 atoms): 226 s on 16 vCPUs (AMD EPYC).", "r²SCAN single point in our DFT code (190 atoms): 1,168 s on 16 vCPUs (AMD EPYC)."]}